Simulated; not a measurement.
{"formula": "Ti2TeSe6", "space_group": "C2/m", "property": "dielectric response", "method": {"name": "r²SCAN perturbation theory for the field, and r²SCAN+rVV10 finite displacements for the vibrations, at 0 K", "program": "dft", "known_error": "In our tests against measurements, in r²SCAN, electronic permittivities were typically 5% off (81 crystals)."}, "caution": "Some of these results are doubtful; see the notes after them.", "structure": {"cell": {"a": 16.491, "b": 3.671, "c": 7.564, "beta": 104.19}, "sites": [["Ti", "4i", 0.3268, 0, 0.6551], ["Te", "2a", 0, 0, 0], ["Se", "4i", 0.1716, 0, 0.1033], ["Se", "4i", 0.1694, 0, 0.5819], ["Se", "4i", 0.4891, 0, 0.7245]], "relaxed_in": "r²SCAN+rVV10", "starting_structure": "a calculated one from the Alexandria database"}, "values": {"static_permittivity": null, "electronic_permittivity": null, "ionic_permittivity": null, "refractive_index": null, "principal_refractive_indices": null, "birefringence": null, "reflectance_below_the_gap": null, "electronic_polarisability_Å3_per_formula_unit": null, "static_permittivity_tensor": null, "electronic_permittivity_tensor": null, "born_charges_e": null, "infrared_active_frequencies_cm-1": null, "permittivity_that_each_adds": null, "other_optical_frequencies_cm-1": null, "highest_polar_longitudinal_frequency_cm-1": null}, "ground_state": {"method": "r²SCAN+rVV10", "program": "dft", "energy_above_hull_meV_per_atom": 30, "magnetic_order": "none"}, "notes_on_the_results": {"notes": ["The numbers that follow are only as calculated, and are too unsure to count as results. In r²SCAN+rVV10 the gap is only 0.08 eV, under our limit of 0.1 eV, below which the response to a field may not be converged.", "Electronic permittivity ε∞, with the ions held: 24.10 along b, and from 7.52 to 30.50 in the plane of a and c, with a mean of 20.71. Well below the gap and above the vibrations, the mean gives a refractive index of 4.551, and the birefringence is 2.780. Light that passes straight through the layers has indices of 4.909 and 5.515, which differ by 0.606. The least direct gap is only 0.29 eV in r²SCAN+rVV10, whose gaps are usually too narrow, so the electronic permittivity and the figures that grow with it may be too large. In our tests r²SCAN's ε∞ was 7% above measurement in GaAs, but 29% in Cu₂O, whose band edge has d states.", "Born charges in e, as means over directions: Ti +6.41 (principal values +1.09, +8.51 and +9.64), Te +6.40 (principal values +1.47, +8.35 and +9.39), Se1 −3.15 (principal values −4.62, −4.24 and −0.58), Se2 −3.32 (principal values −4.88, −4.43 and −0.66), Se3 −3.14 (principal values −4.83, −4.01 and −0.59).", "The static permittivity is too unsure to count as a result. A vibration at Γ is imaginary, at 26i cm⁻¹, so in r²SCAN+rVV10 the crystal would distort, unless zero-point motion or heat holds it. The ions' response holds only at a minimum. Moving the atoms along the vibration at 26i cm⁻¹ would lower the space group to P-1. As calculated, the static permittivity would be 149 along b, and from 7.82 to 165 in the plane of a and c, with a mean of 107.", "Optical vibrations at Γ, without the longitudinal shift, run from 26i to 288 cm⁻¹, and number 24. The lowest optical vibration's kinetic energy is 68% Ti and 32% Se, and the highest one's 86% Ti and 14% Se. With the field that a long polar wave brings, the highest frequency in any direction is 293 cm⁻¹, and that vibration's kinetic energy is 62% Ti and 28% Se.", "By site, the lowest vibration's kinetic energy is 68% Ti, 16% Se2 and 16% Se1.", "Spin–orbit coupling closes the gap in r²SCAN+rVV10, so these values, which leave it out, may be far off.", "The remaining notes are on the crystal's structure and ground state.", "In r²SCAN+rVV10, a gap as narrow as this crystal's is often half the real one, or less."]}, "run_times": {"this_property": ["r²SCAN+rVV10 finite-difference Γ-point phonons with their ground state (9 atoms, 200 k-points): 80 s on 16 vCPUs (AMD EPYC).", "r²SCAN DFPT permittivity and Born charges with their ground state (9 atoms, 200 k-points, 450-point k-mesh for the density and further k-points of its own for the field's response): 3.5 min on 16 vCPUs (Intel Xeon).", "Together these used 77 vCPU-minutes."]}}